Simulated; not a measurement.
{"formula": "Li2FeGaO4", "space_group": "P2/m", "property": "magnetic ground state among collinear orders", "method": {"name": "r²SCAN+U (U = 2.5 eV on Fe)", "program": "dft", "known_error": "On oxides and halides with a U in our tests, it told rightly whether a magnet has a net moment or is an antiferromagnet in 158 of 184, missed measured ordered moments by 0.3 μB on average, and gave an order to 10 of 11 that really have none. Its competing phases and elements may have used any of our builds. Put on one zero, their energies agreed within 0.13 meV per atom in nine of ten, but about one magnetic run in fifty ended in another state."}, "notes": ["The moments are spins alone, and a site's is that within a sphere whose radius is about 0.4 of its atom's shortest bond.", "A label such as O1 counts that element's sites, in the structure's order.", "In our tests on oxides, the gap in r²SCAN with a U missed measured ones by 0.5 eV on average, and was about as often too wide as too narrow."], "caution": "Some of these results are doubtful; see the notes after them.", "structure": {"cell": {"a": 5.092, "b": 2.929, "c": 5.11, "beta": 109.51}, "sites": [["Li", "1a", 0, 0, 0], ["Li", "1e", 0.5, 0.5, 0], ["Fe", "1f", 0, 0.5, 0.5], ["Ga", "1g", 0.5, 0, 0.5], ["O", "2m", 0.2475, 0, 0.7286], ["O", "2n", 0.2626, 0.5, 0.2743]], "relaxed_in": "r²SCAN+U (U = 2.5 eV on Fe)", "starting_structure": "a calculated one, made by putting other elements into a structure from the Materials Project or the Crystallography Open Database and relaxing it with the learned potential PET-OMat"}, "values": {"magnetic_order": "antiferromagnetic", "kind_of_order_is_decided_in_this_method": true, "net_moment_μB_per_formula_unit": 0.0, "site_moments_μB": {"Fe": [4.0, -4.0], "O1": [0.21, -0.21], "O2": [0.09, -0.09]}, "list_of_orders": [{"order": "the ground state's order (spins opposed in none of the Fe–Fe pairs at 2.93 Å, all at 5.09 Å and none at 5.11 Å)", "energy_meV_per_magnetic_atom": -8.1}, {"order": "spins opposed in none of the Fe–Fe pairs at 2.93 Å, all at 5.09 Å and half at 5.11 Å", "energy_meV_per_magnetic_atom": -7.9}, {"order": "spins opposed in none of the Fe–Fe pairs at 2.93 Å, all at 5.09 Å and all at 5.11 Å", "energy_meV_per_magnetic_atom": -7.6}, {"order": "spins opposed in none of the Fe–Fe pairs at 2.93 Å, none at 5.09 Å and all at 5.11 Å", "energy_meV_per_magnetic_atom": -2.3}, {"order": "parallel spins", "energy_meV_per_magnetic_atom": 0}, {"order": "spins opposed in all of the Fe–Fe pairs at 2.93 Å, none at 5.09 Å and none at 5.11 Å", "energy_meV_per_magnetic_atom": 8.7}]}, "ground_state": {"method": "r²SCAN+U", "program": "dft", "energy_above_hull_meV_per_atom": 39}, "notes_on_the_results": {"notes": ["By their coarse meshes of k-points, the list's energies can be several meV off.", "Spins are parallel out to 2.93 Å, and opposed in all of the Fe–Fe pairs at 5.09 Å and in none at 5.11 Å. The spins form alternating (100) layers, 4.8 Å apart.", "This is the lowest state found from 11 collinear starts. The list's distances and energies, per Fe, are from rougher runs with fewer k-points, on the structure relaxed from parallel spins. With the full k-points, and relaxed only where that promised a gain, this state lies 8.1 meV per Fe below parallel spins. Relaxing this order promised next to no gain, so its structure is the one to which the parallel start relaxed. The list leaves out further states, from +0.5 up."]}}